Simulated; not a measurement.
{"formula": "Mg(VO)2(PO4)2", "space_group": "P2_1/c", "property": "phonon spectrum", "method": {"name": "harmonic phonons by finite displacements in r²SCAN+U", "program": "The DFT code for the forces and phonopy 4.13 for the interpolation, with our own scripts for the force constants and sums", "known_error": "In our tests of r²SCAN on magnetic insulators, mostly with a U, the highest optical frequency at Γ, without any longitudinal shift, was typically 1% from the measured one and at worst 35% (17 crystals), and the entropy, which lacks the spins' part, up to 22% too low (4)."}, "notes": ["The force constants are from frozen waves at 8 distinct wavevectors, on a superlattice that is at least 12 Å across.", "The LO–TO splitting is from Born charges and ε∞ found by perturbation theory with PBEsol+U, on the crystal as relaxed in PBEsol+U, with a U of 2.4 eV on V, so the longitudinal modes and the highest frequency are less sure than the rest.", "The optical frequencies at Γ are without the shift of the longitudinal modes.", "The sums over the modes are given whether or not the crystal survives to each temperature, and leave out anharmonicity, thermal expansion and the spins' part.", "An instability between the calculated wavevectors could be missed, as could a weak one to a uniform strain.", "The Debye temperature is that of a Debye spectrum with the same mean frequency, and can lie far from the usual one, which rests on the sound waves.", "The dispersion's lines are in the reciprocal axes of the conventional cell, and run from Γ up to the wave that doubles the primitive cell. A point with * is interpolated, which is least sure for the lowest branches, and can make a real mode imaginary. At ζ = 0 the longitudinal modes have their shift for that direction.", "Wavevectors q are in the reciprocal axes of the conventional cell.", "The remaining notes are on the crystal's structure and ground state.", "r²SCAN+U can choose the wrong magnetic order, or give one to a crystal that really has none.", "A U can give moments to a compound with one d electron that really has none, as it does the metal SrVO₃, and VO₂, whose ions really pair."], "structure": {"cell": {"a": 6.326, "b": 7.325, "c": 7.367, "beta": 90.28}, "sites": [["Mg", "2a", 0, 0, 0], ["V", "4e", 0.2588, 0.2197, 0.6702], ["P", "4e", 0.2503, 0.6211, 0.8741], ["O", "4e", 0.0582, 0.7489, 0.382], ["O", "4e", 0.2208, 0.0051, 0.2073], ["O", "4e", 0.2318, 0.1621, 0.8857], ["O", "4e", 0.2621, 0.508, 0.0471], ["O", "4e", 0.4438, 0.744, 0.8542]], "relaxed_in": "r²SCAN+U (U = 1 eV on V)", "starting_structure": "a guess, made by putting other elements into another crystal's structure, and relaxing or resizing it with learned potentials"}, "values": {"has_imaginary_modes": false, "highest_frequency_cm-1": 1204, "optical_frequencies_at_gamma_cm-1": [109, 110, 125, 145, 151, 157, 164, 168, 191, 194, 200, 203, 204, 211, 216, 216, 216, 235, 250, 254, 255, 255, 269, 270, 271, 282, 288, 301, 307, 311, 317, 327, 331, 337, 343, 351, 362, 365, 367, 376, 379, 392, 400, 409, 414, 415, 417, 424, 426, 433, 446, 462, 467, 479, 485, 562, 563, 565, 585, 611, 615, 621, 626, 631, 633, 634, 653, 811, 812, 914, 917, 975, 982, 982, 998, 1005, 1006, 1020, 1022, 1038, 1045, 1053, 1058, 1065, 1112, 1144, 1158], "highest_longitudinal_frequency_at_gamma_cm-1": 1204, "frequencies_at_zone_boundary_cm-1": {"q = (1/2, 0, 0)": [78, 93, 124, 134, 141, 144, 146, 159, 164, 164, 170, 176, 188, 199, 204, 208, 210, 212, 212, 233, 239, 240, 256, 259, 262, 273, 273, 279, 289, 291, 307, 313, 317, 320, 326, 331, 340, 343, 357, 360, 374, 380, 384, 387, 394, 404, 410, 410, 425, 427, 431, 437, 452, 462, 463, 473, 475, 486, 545, 554, 557, 582, 606, 620, 625, 628, 647, 651, 652, 652, 816, 816, 910, 913, 977, 983, 984, 994, 1014, 1027, 1029, 1037, 1043, 1050, 1055, 1071, 1133, 1136, 1140, 1186], "q = (0, 1/2, 0)": [81, 81, 98, 98, 113, 113, 127, 127, 158, 158, 172, 172, 177, 177, 205, 205, 218, 218, 227, 227, 238, 238, 249, 249, 262, 262, 272, 272, 298, 298, 302, 302, 320, 320, 333, 333, 341, 341, 345, 345, 361, 361, 383, 383, 395, 395, 411, 411, 421, 421, 440, 440, 442, 442, 481, 481, 492, 492, 563, 563, 569, 569, 602, 602, 629, 629, 645, 645, 649, 649, 811, 811, 918, 918, 983, 983, 1000, 1000, 1014, 1014, 1021, 1021, 1045, 1045, 1052, 1052, 1086, 1086, 1188, 1188], "q = (0, 0, 1/2)": [87, 87, 91, 91, 119, 119, 137, 137, 152, 152, 170, 170, 175, 175, 196, 196, 224, 224, 232, 232, 238, 238, 250, 250, 259, 259, 268, 268, 298, 298, 305, 305, 319, 319, 326, 326, 332, 332, 355, 355, 376, 376, 388, 388, 406, 406, 413, 413, 415, 415, 428, 428, 441, 441, 467, 467, 484, 484, 564, 564, 570, 570, 608, 608, 616, 616, 638, 638, 652, 652, 871, 871, 909, 909, 979, 979, 998, 998, 1012, 1012, 1021, 1021, 1042, 1042, 1062, 1062, 1114, 1114, 1164, 1164], "q = (0, 1/2, 1/2)": [98, 98, 104, 104, 112, 112, 117, 117, 145, 145, 184, 184, 191, 191, 201, 201, 211, 211, 225, 225, 226, 226, 260, 260, 261, 261, 282, 282, 292, 292, 303, 303, 313, 313, 330, 330, 338, 338, 358, 358, 371, 371, 386, 386, 394, 394, 404, 404, 414, 414, 424, 424, 443, 443, 475, 475, 481, 481, 558, 558, 576, 576, 614, 614, 628, 628, 638, 638, 649, 649, 876, 876, 900, 900, 982, 982, 1000, 1000, 1011, 1011, 1012, 1012, 1049, 1049, 1050, 1050, 1088, 1088, 1180, 1180], "q = (1/2, 1/2, 0)": [100, 100, 114, 114, 133, 133, 149, 149, 165, 165, 168, 168, 180, 180, 207, 207, 219, 219, 237, 237, 252, 252, 254, 254, 274, 274, 282, 282, 286, 286, 311, 311, 316, 316, 324, 324, 330, 330, 360, 360, 367, 367, 386, 386, 394, 394, 409, 409, 432, 432, 438, 438, 447, 447, 469, 469, 493, 493, 552, 552, 569, 569, 599, 599, 640, 640, 646, 646, 653, 653, 816, 816, 914, 914, 981, 981, 989, 989, 1014, 1014, 1031, 1031, 1047, 1047, 1060, 1060, 1131, 1131, 1172, 1172], "q = (1/2, 1/2, 1/2)": [107, 107, 133, 133, 134, 134, 152, 152, 160, 160, 183, 183, 183, 183, 200, 200, 206, 206, 223, 223, 233, 233, 251, 251, 273, 273, 287, 287, 294, 294, 301, 301, 317, 317, 331, 331, 354, 354, 362, 362, 376, 376, 380, 380, 388, 388, 398, 398, 427, 427, 432, 432, 445, 445, 479, 479, 484, 484, 545, 545, 567, 567, 622, 622, 622, 622, 652, 652, 652, 652, 874, 874, 883, 883, 982, 982, 986, 986, 1016, 1016, 1025, 1025, 1046, 1046, 1061, 1061, 1150, 1150, 1151, 1151], "q = (1/2, 0, 1/2)": [119, 119, 122, 122, 148, 148, 157, 157, 164, 164, 175, 175, 185, 185, 199, 199, 206, 206, 220, 220, 233, 233, 247, 247, 275, 275, 278, 278, 286, 286, 296, 296, 319, 319, 339, 339, 349, 349, 359, 359, 374, 374, 384, 384, 398, 398, 408, 408, 423, 423, 437, 437, 447, 447, 475, 475, 489, 489, 547, 547, 564, 564, 606, 606, 618, 618, 651, 651, 659, 659, 874, 874, 884, 884, 981, 981, 987, 987, 1020, 1020, 1033, 1033, 1049, 1049, 1061, 1061, 1136, 1136, 1160, 1160]}, "dispersion_cm-1": {"(ζ, 0, 0)": {"ζ = 0": [0, 0, 0, 109, 110, 125, 145, 151, 157, 164, 168, 191, 194, 200, 203, 205, 211, 216, 216, 220, 235, 250, 254, 255, 255, 269, 270, 271, 282, 288, 301, 307, 311, 317, 327, 332, 337, 343, 352, 362, 365, 367, 376, 392, 396, 400, 410, 414, 415, 417, 426, 433, 446, 462, 467, 479, 481, 526, 562, 563, 565, 586, 615, 616, 621, 626, 631, 634, 635, 653, 812, 819, 914, 917, 975, 982, 987, 998, 1006, 1020, 1022, 1038, 1045, 1048, 1058, 1065, 1112, 1133, 1144, 1182], "ζ = 1/4*": [50, 56, 108, 120, 131, 132, 143, 150, 161, 172, 177, 186, 190, 197, 201, 204, 206, 214, 227, 233, 237, 239, 248, 252, 263, 266, 270, 273, 289, 293, 303, 308, 311, 318, 328, 329, 344, 347, 349, 357, 369, 369, 374, 397, 399, 402, 406, 410, 418, 422, 431, 447, 451, 459, 466, 479, 483, 496, 551, 559, 561, 582, 609, 620, 622, 627, 639, 639, 647, 656, 813, 818, 912, 915, 976, 980, 990, 991, 1018, 1022, 1023, 1034, 1048, 1053, 1054, 1068, 1120, 1136, 1141, 1184], "ζ = 1/2": [78, 93, 124, 134, 141, 144, 146, 159, 164, 164, 170, 176, 188, 199, 204, 208, 210, 212, 212, 233, 239, 240, 256, 259, 262, 273, 273, 279, 289, 291, 307, 313, 317, 320, 326, 331, 340, 343, 357, 360, 374, 380, 384, 387, 394, 404, 410, 410, 425, 427, 431, 437, 452, 462, 463, 473, 475, 486, 545, 554, 557, 582, 606, 620, 625, 628, 647, 651, 652, 652, 816, 816, 910, 913, 977, 983, 984, 994, 1014, 1027, 1029, 1037, 1043, 1050, 1055, 1071, 1133, 1136, 1140, 1186]}, "(0, ζ, 0)": {"ζ = 0": [0, 0, 0, 109, 110, 125, 146, 151, 157, 164, 168, 191, 194, 200, 203, 204, 211, 216, 216, 216, 235, 250, 254, 255, 255, 269, 270, 271, 281, 289, 301, 307, 315, 317, 327, 331, 337, 343, 351, 362, 365, 367, 379, 379, 397, 400, 409, 414, 417, 419, 424, 426, 446, 460, 462, 479, 485, 523, 563, 564, 565, 585, 611, 615, 621, 626, 631, 633, 644, 653, 811, 812, 914, 918, 975, 982, 998, 1001, 1005, 1020, 1022, 1030, 1038, 1053, 1058, 1059, 1065, 1112, 1158, 1204], "ζ = 1/4*": [48, 53, 75, 104, 106, 128, 136, 144, 148, 159, 168, 177, 187, 195, 199, 209, 213, 220, 221, 223, 244, 245, 248, 253, 254, 263, 270, 280, 290, 297, 301, 308, 310, 320, 327, 331, 335, 336, 343, 362, 365, 374, 375, 391, 392, 398, 406, 411, 420, 420, 425, 433, 446, 453, 473, 479, 487, 511, 561, 563, 569, 577, 604, 608, 626, 628, 637, 643, 647, 651, 811, 812, 916, 918, 979, 983, 999, 1000, 1008, 1020, 1020, 1026, 1040, 1052, 1054, 1054, 1074, 1101, 1170, 1200], "ζ = 1/2": [81, 81, 98, 98, 113, 113, 127, 127, 158, 158, 172, 172, 177, 177, 205, 205, 218, 218, 227, 227, 238, 238, 249, 249, 262, 262, 272, 272, 298, 298, 302, 302, 320, 320, 333, 333, 341, 341, 345, 345, 361, 361, 383, 383, 395, 395, 411, 411, 421, 421, 440, 440, 442, 442, 481, 481, 492, 492, 563, 563, 569, 569, 602, 602, 629, 629, 645, 645, 649, 649, 811, 811, 918, 918, 983, 983, 1000, 1000, 1014, 1014, 1021, 1021, 1045, 1045, 1052, 1052, 1086, 1086, 1188, 1188]}, "(0, 0, ζ)": {"ζ = 0": [0, 0, 0, 109, 110, 125, 145, 151, 157, 164, 168, 191, 194, 200, 203, 204, 211, 216, 216, 224, 244, 250, 254, 255, 262, 269, 270, 271, 286, 288, 301, 307, 311, 325, 327, 331, 337, 343, 362, 363, 367, 374, 376, 390, 392, 400, 414, 415, 415, 417, 426, 426, 433, 446, 462, 467, 479, 490, 562, 563, 565, 586, 613, 615, 621, 626, 631, 634, 634, 653, 812, 905, 914, 917, 975, 982, 998, 999, 1006, 1020, 1022, 1022, 1038, 1045, 1058, 1065, 1108, 1112, 1144, 1180], "ζ = 1/4*": [45, 51, 65, 106, 119, 123, 136, 150, 151, 154, 165, 182, 182, 192, 202, 206, 214, 221, 228, 229, 239, 241, 247, 256, 262, 266, 268, 271, 291, 297, 302, 312, 313, 317, 321, 328, 330, 344, 356, 362, 372, 377, 380, 391, 398, 405, 408, 410, 419, 423, 424, 430, 432, 446, 465, 467, 480, 488, 563, 564, 565, 580, 608, 615, 615, 622, 632, 637, 644, 653, 832, 902, 905, 915, 977, 981, 998, 999, 1007, 1017, 1020, 1023, 1039, 1044, 1059, 1064, 1110, 1114, 1151, 1175], "ζ = 1/2": [87, 87, 91, 91, 119, 119, 137, 137, 152, 152, 170, 170, 175, 175, 196, 196, 224, 224, 232, 232, 238, 238, 250, 250, 259, 259, 268, 268, 298, 298, 305, 305, 319, 319, 326, 326, 332, 332, 355, 355, 376, 376, 388, 388, 406, 406, 413, 413, 415, 415, 428, 428, 441, 441, 467, 467, 484, 484, 564, 564, 570, 570, 608, 608, 616, 616, 638, 638, 652, 652, 871, 871, 909, 909, 979, 979, 998, 998, 1012, 1012, 1021, 1021, 1042, 1042, 1062, 1062, 1114, 1114, 1164, 1164]}}, "density_of_states": {"bin_width_cm-1": 100, "percent_of_modes": [2, 15, 17, 17, 14, 5, 9, 0, 3, 6, 10, 4, 0]}, "mean_frequency_cm-1": 494, "mean_frequency_by_element_cm-1": {"Mg": 321, "V": 348, "P": 646, "O": 510}, "debye_temperature_of_the_mean_frequency_K": 948, "widest_gap_cm-1": 149, "branch_groups": [{"branches": 58, "range_cm-1": [0, 525], "kinetic_energy_percent": {"O": 65, "V": 18}}, {"branches": 4, "range_cm-1": [543, 587], "kinetic_energy_percent": {"O": 64, "P": 27}}, {"branches": 8, "range_cm-1": [597, 662], "kinetic_energy_percent": {"O": 66, "P": 25}}, {"branches": 4, "range_cm-1": [811, 919], "kinetic_energy_percent": {"O": 75, "V": 20}}, {"branches": 16, "range_cm-1": [974, 1204], "kinetic_energy_percent": {"O": 72, "P": 27}}], "zero_point_energy_meV_per_atom": 91.9, "vibrational_free_energy_meV_per_atom": {"50 K": 92, "100 K": 91, "200 K": 85, "298 K": 73, "600 K": 5, "1000 K": -136}, "vibrational_entropy_J_per_K_mol_atoms": {"50 K": 0.5, "100 K": 2.8, "200 K": 8.9, "298 K": 14.5, "600 K": 27.9, "1000 K": 39.5}, "isochoric_heat_capacity_J_per_K_mol_atoms": {"50 K": 1.5, "100 K": 5.5, "200 K": 12.2, "298 K": 16.2, "600 K": 21.6, "1000 K": 23.6}, "isochoric_specific_heat_at_298_K_J_per_g_K": 0.698, "mean_on_site_force_constant_N_per_m": {"Mg": 170, "V": 503, "P": 987, "O": 341}, "rms_displacement_along_one_axis_at_298_K_Å": {"Mg": 0.079, "V": 0.064, "P": 0.061, "O": 0.086}, "rms_displacement_along_one_axis_at_0_K_Å": {"Mg": 0.051, "V": 0.037, "P": 0.038, "O": 0.057}, "rms_displacement_by_axis_at_298_K_Å": {"Mg": {"a": 0.081, "b": 0.073, "c": 0.084}, "V": {"a": 0.061, "b": 0.063, "c": 0.067}, "P": {"a": 0.057, "b": 0.059, "c": 0.067}, "O": {"a": 0.088, "b": 0.081, "c": 0.089}}}, "ground_state": {"method": "r²SCAN+U", "program": "dft", "energy_above_hull_meV_per_atom": 0, "magnetic_order": "antiferromagnetic"}, "notes_on_the_results": {"notes": ["The zone's boundary is listed only where a wave doubles the cell. The softest mode there has 45% of its kinetic energy on O, 30% on V and 15% on P, and moves the atoms mostly along c.", "The forces are those of its calculated antiferromagnetic order at 0 K."]}, "run_times": {"this_property": ["r²SCAN+U single point, 215 runs (spin-polarised): from 34 s (30 atoms, 96 k-points) to 5.4 min (60 atoms, 48 k-points) on 16 vCPUs, summing to 5.9 h.", "PBEsol+U single point, 2 runs (30 atoms, 36 k-points, spin-polarised): 28 to 57 s each on 4 vCPUs (Intel Xeon).", "PBEsol+U single point (30 atoms, 108 k-points, spin-polarised): 29 s on 16 vCPUs (AMD EPYC).", "PBEsol+U search for the lowest filling of the orbitals (30 atoms, 8 k-points, spin-polarised, light settings): 32 s on 4 vCPUs (Intel Xeon).", "PBEsol+U relaxation (30 atoms, 36 k-points, spin-polarised, 6 steps): 23 s on 16 vCPUs (AMD EPYC).", "PBEsol+U single point with band energies, 3 runs (30 atoms, 108 k-points, spin-polarised): from 40 s (bands at 51 k-points) to 59 s (bands at 15 k-points) on 16 vCPUs, summing to 2.6 min.", "PBEsol+U DFPT permittivity and Born charges with their ground state (30 atoms, 48 k-points, further k-points of its own for the field's response, spin-polarised): 79 s on 16 vCPUs (AMD EPYC).", "phonopy, phonon spectrum and thermal properties from given force constants (30 atoms): 8 s on 4 vCPUs (AMD EPYC).", "phonopy, phonon density of states from given force constants (30 atoms): 5 s on 4 vCPUs (AMD EPYC).", "phonopy, phonon dispersion from given force constants (30 atoms): 2 s on 4 vCPUs (AMD EPYC).", "Together these used 96 vCPU-hours."]}}